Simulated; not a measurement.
{"formula": "Mg2CoIr5B2", "space_group": "P4/mbm", "property": "dilute substitutional solute", "of": {"solute": "Si"}, "method": {"name": "r²SCAN supercell, relaxed in a fixed cell and corrected for its strain", "program": "dft", "known_error": "In pure non-magnetic metals, plain r²SCAN missed 22 measured heats of solution by 0.13 eV on average and up to 0.5, 32 changes of volume by 0.6 Å³ and up to 3.8, with transition metals' the worst, and 18 bindings with a vacancy by 0.07 eV and up to 0.2, and all three heats at saturation were 0.3 to 0.7 eV too high; no compound was checked; no magnet was checked in this functional."}, "notes": ["An element's sites are numbered in the order in which the structure lists them.", "The values leave out spin–orbit coupling.", "The remaining notes are on the crystal's structure and ground state.", "r²SCAN can give a metal moments that are too large, or that the real one lacks, and can choose the wrong order."], "structure": {"cell": {"a": 9.376, "c": 2.908}, "sites": [["Mg", "4g", 0.1764, 0.6764, 0], ["Co", "2a", 0, 0, 0], ["Ir", "2c", 0, 0.5, 0.5], ["Ir", "8j", 0.0713, 0.2144, 0.5], ["B", "4g", 0.3735, 0.8735, 0]], "relaxed_in": "r²SCAN", "starting_structure": "a calculated one from the Materials Project"}, "values": {"replaces": "Co", "heat_of_solution_from_its_element_eV": -2.68, "chemical_potential_of_the_replaced_atom_for_that_heat_from_its_element_eV": -0.34, "heat_of_solution_at_saturation_eV": -0.17, "change_of_volume_Å3_per_solute_atom": -2.2}, "ground_state": {"method": "r²SCAN", "program": "dft", "energy_above_hull_meV_per_atom": 0, "magnetic_order": "antiferromagnetic"}, "notes_on_the_results": {"notes": ["One atom of Si took the place of one of Co or B or Mg or Ir in an antiferromagnetic supercell of 80 atoms that repeats every 11.0 Å, and the atoms were relaxed in the fixed cell. Each of five unlike sites was calculated.", "Its heat of solution on Co is −2.68 eV, counted from Si (space group Fd-3m), so dissolving it gives off heat. That is for the growth of the host that favours the solute most, with a chemical potential, counted from the element at 0 K, of −0.34 eV for Co, in equilibrium with elemental Ir and solid Mg₆Ir₁₁B₆ (structure by analogy). The heat would be −0.80 eV on B, −0.20 eV on Mg, 0.52 eV on Ir2 and 1.11 eV on Ir1, in the growth that favours each. So those differences needn't be site preferences. The Si prefers the site of Co to that of B by 2.38 eV where the host is grown poorest in Co, the site of Co to that of B by 1.53 eV where it is poorest in B, the site of Co to that of B by 2.04 eV where it is poorest in Mg, and the site of Co to that of B by 2.07 eV where it is poorest in Ir. At saturation the heat on Co is −0.17 eV, with chemical potentials, counted from the elements at 0 K, of −2.17 eV for Si and 0.00 eV for Co, in equilibrium with solid Mg₂Ir₅SiB₂ from the Materials Project. With little or no cost even then, it may dissolve far beyond the dilute limit, or form a compound that isn't listed.", "With the Si on Co, relaxing moves the nearest atoms: 8 Ir by 0.05 Å inwards; 2 Co by 0.10 Å outwards on average. The Si ends 0.03 Å off the site, and as nearest neighbours has 8 Ir at 2.51 to 2.54 Å and 2 Co at 2.99 to 3.03 Å. By the cell's stress and the host's bulk modulus, each atom of Si would shrink the crystal by 2.2 Å³, or 17% of a mean atom's volume. The Si itself has next to no moment. The cell has a net moment of 2.67 μB.", "On B the Si would change the volume by +9.5 Å³, and has 6 Ir at 2.28 to 2.32 Å and 1 Mg at 2.64 Å. On Mg it would change the volume by +0.1 Å³, ends 0.72 Å off the site, and has 6 Ir at 2.42 to 2.60 Å, 2 B at 2.52 to 2.86 Å and 1 Co at 2.90 Å. On Ir2 it would change the volume by −0.5 Å³, and has 2 B at 2.30 Å, 2 Co at 2.44 Å and 2 Ir at 2.57 Å. On Ir1 it would change the volume by +0.0 Å³, and has 4 B at 2.25 Å and 4 Ir at 2.57 Å.", "No site between the atoms was calculated. Each cell was relaxed again after the Si had been pushed 0.3 Å off its place, so that no symmetry could hold it. That lowered the cell's energy by 0.15 eV for the lone Si on Co and 0.08 eV for the lone Si on Mg, and the results above are for those forms. A lower form may still have been missed. Zero-point motion and the entropy of vibrations are left out."]}, "run_times": {"this_property": ["Choice of a supercell: 1 s on 16 vCPUs (AMD EPYC).", "r²SCAN single point (40 atoms, 288 k-points, spin-polarised): 81 s on 16 vCPUs (AMD EPYC).", "r²SCAN single point, 9 runs (spin-polarised): from 61 s (40 atoms, 288 k-points) to 27 min (80 atoms, 144 k-points) on 16 vCPUs (AMD EPYC), summing to 83 min.", "r²SCAN relaxation in a fixed cell, 17 runs (80 atoms, 3×3×3 k-mesh, spin-polarised): from 60 s (4 steps) to 10 min (6 steps) on 16 vCPUs (AMD EPYC), summing to 79 min.", "Together these used 44 vCPU-hours.", "Its runs, timed or not, include those on the perfect crystal, but not any shared ones behind its elements' energies and its competing phases."]}}